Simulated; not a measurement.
{"formula": "MgZrPt2", "space_group": "Fm-3m", "property": "plasma frequency and Fermi velocity", "method": {"name": "r²SCAN", "program": "The DFT code and BoltzTraP2 26.3.1", "known_error": "In our tests on 28 metals, its plasma frequencies missed the measured ones by 13% in the median and were mostly too high, most of all in the magnets Fe and FeSn, at 1.7 and 2.6 times the measured."}, "notes": ["BoltzTraP2 interpolated the bands from 256 irreducible k-points. The sums over the Fermi surface are at 300 K, without spin–orbit coupling. The plasma frequency is Drude's, unscreened. All electrons are taken to have one mean free path λ, which isn't calculated. Correlations that make electrons heavier are left out."], "structure": {"cell": {"a": 6.518}, "sites": [["Mg", "4a", 0, 0, 0], ["Zr", "4b", 0.5, 0.5, 0.5], ["Pt", "8c", 0.25, 0.25, 0.25]], "relaxed_in": "r²SCAN", "starting_structure": "a calculated one from the Alexandria database"}, "values": {"plasma_frequency_eV": 6.63, "rms_fermi_velocity_1e5_m_per_s": 7.71, "resistivity_times_mean_free_path_1e-16_ohm_m2": 8.76}, "ground_state": {"method": "r²SCAN", "program": "dft", "energy_above_hull_meV_per_atom": 26, "magnetic_order": "none"}, "notes_on_the_results": {"notes": ["On their own k-mesh, these sums have 0.49 states per eV and atom at the Fermi level."]}, "run_times": {"this_property": ["r²SCAN single point with band energies, 5 runs (4 atoms, 9×9×9 k-mesh): from 5 s (bands at 45 k-points) to 11 s (bands at 320 k-points) on 4 vCPUs (AMD EPYC), summing to 41 s.", "BoltzTraP2, band interpolation and Boltzmann transport, 3 runs (4 atoms, 3 bands): from 7 s (45 irreducible k-points) to 11 s (256 irreducible k-points) on 4 vCPUs (AMD EPYC), summing to 26 s.", "Together these used 4.5 vCPU-minutes."]}}